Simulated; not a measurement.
{"formula": "Ho2Ni2Pb", "space_group": "Cmmm", "property": "surface energy and work function", "of": {"face": "(0 1 0)", "termination": "half a plane of Pb, with Ho at 1.98 Å beneath it as cut"}, "method": {"name": "r²SCAN on a slab", "program": "our DFT code", "known_error": "In our r²SCAN tests, work functions were 0.2 eV too low on average and up to 0.7 (37 faces of 16 crystals), and five elements' mean surface energies within 21% of measurement; compounds' are untested."}, "notes": ["The slab has no spin, so any moment that Ni would take up at the face is left out.", "The surface stress is rough: in our test on one face of a metal, it went from 0.8 to 1.9 N/m with the mesh and the thickness.", "The cut leaves half of one plane on each side, and a face that ends in a whole plane can have very different values.", "The cut breaks 27.8 Ho–Pb (3.34 Å) and 7.0 Ni–Pb (2.83 Å) bonds per nm², for the two new faces together.", "The slab is bare and stoichiometric. A learned potential (PET-OMat) chose its cut and starting positions, from which r²SCAN relaxed it. A reconstruction may have been missed, and no other thickness was tried.", "The values leave out spin–orbit coupling.", "The remaining notes are on the crystal's structure and ground state.", "Ho is calculated as trivalent, with its 4f electrons held in the core, so their moment and levels are left out. Its PAW file is pslibrary's, regenerated with an added f projector that was set by agreement with VASP.", "The ground state's values with spin–orbit coupling are our DFT code's without it, plus the changes that VASP finds in r²SCAN, since our DFT code can't add it with our PAW files that hold 4f electrons in the core."], "caution": "The crystal's structure or ground state is in some doubt; see the notes after the results.", "values": {"surface_energy_J_per_m2": 1.11, "work_function_eV": 4.58, "tensile_surface_stress_averaged_over_directions_N_per_m": 1.1, "outer_atoms_move_out_from_slab_middle_A": {"Pb": -0.1}}, "structure": {"cell": {"a": 3.942, "b": 14.102, "c": 3.645}, "sites": [["Ho", "4i", 0, 0.1405, 0], ["Ni", "4j", 0, 0.2991, 0.5], ["Pb", "2c", 0.5, 0, 0.5]], "relaxed_in": "r²SCAN", "starting_structure": "a calculated one from the Materials Project", "slab": {"atoms": 20, "thickness_A": 14.1, "surface_cell": {"a": 3.64, "b": 7.88, "gamma": 90.0}}}, "ground_state": {"method": "r²SCAN", "program": "our DFT code", "energy_above_hull_meV_per_atom": 0, "magnetic_order_without_4f_moments": "none"}, "notes_on_the_results": {"notes": ["Another cut of this face gives 1.12 J/m², as the mean of its two sides.", "The remaining notes are on the crystal's structure and ground state.", "Learned potentials relaxed some other structures of this formula and put them higher, and DFT didn't calculate them, so one may still be lower."]}, "run_times": {"this_property": ["The learned potential PET-OMat, first guess at the structure, which DFT may not use (5 atoms): 11 s on 4 vCPUs (AMD EPYC).", "The learned potential PET-OMat, screening and relaxations of candidate slabs, 3 runs (at most 112 atoms): from 41 s (1 face) to 2.4 min (12 faces) on 16 vCPUs (AMD EPYC), summing to 3.7 min.", "Our DFT code, r²SCAN relaxation in a fixed cell, 5 runs (cell with vacuum): from 18 s (10 atoms, 100 k-points, 4 steps) to 72 s (25 atoms, 50 k-points, 5 steps) on 16 vCPUs (AMD EPYC), summing to 3.4 min.", "Our DFT code, r²SCAN single point, 4 runs: from 63 s (5 atoms, 2,016 k-points) to 86 s (10 atoms, 210 k-points, cell with vacuum) on 4 vCPUs (AMD EPYC), summing to 5.0 min.", "Our DFT code, r²SCAN single point, 6 runs: from 22 s (10 atoms, 1,008 k-points) to 1.8 min (25 atoms, 112 k-points, cell with vacuum) on 16 vCPUs (AMD EPYC), summing to 5.1 min.", "Together these used 3.6 vCPU-hours.", "These runs were for 5 cuts of its faces together."]}}